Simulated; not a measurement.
{"series": "Core levels after a step on several surfaces: first Cp is adsorbed alone; and in this step it breaks at its C–H bond", "what_changes": "the surface", "about": "These values are gathered from the members' own records, and the series may have further members that aren't given here. A pair of members is compared in the methods that have both. The methods disagree on it if two put it in opposite orders, each by more than any stated margin, and it's otherwise too close to tell if one is within that margin. Signs are counted likewise. A percentage is null where the mean size is within the margin. Agreement between methods doesn't show that they're right.", "quantities": [{"quantity": "C 1s binding energy from the Fermi level, in eV", "methods_and_checks": ["Plane-wave PAW DFT in VASP 6.6.1, as the difference of total energies with and without a core hole, corrected on a surface for the hole's periodic images. Each functional takes the same structure, which r²SCAN+rVV10 in our DFT code relaxed, mostly from a learned potential's proposal. Each element's binding energies are tied to one measured line, so the functionals' agreement on their size shows little, and it's their changes between members that test them. The runs have a frozen core, and on our test molecules r²SCAN's 2p shifts of Al, Si, P and S were on average 6 to 7% larger than all-electron PySCF's, by up to 0.6 eV, and some metals' were off by as large a share or more. A small shift whose initial- and final-state parts nearly cancel can be off by a larger one. A member with unlike atoms of an element gives the sort that its note names. Unless the quantity names an element, that atom can be of another element from one member to the next, as the one that binds comes first. Outside metals each face has its own zero, its vacuum level, so a change of binding energy between faces includes that of their potentials, and spectra wouldn't show it as it stands. Members can differ in their site and coverage, and their own records have the known errors."], "members": [{"member": "bare Cu(111)", "note": "1s of C in C5H4, bonded to 2 C, and to 2 Cu of the surface; its sort is unchecked against measurements", "r²SCAN": 283.08, "RPBE": 283.17, "PBEsol": 283.34}, {"member": "bare Ir(111)", "note": "1s of C in C5H4, bonded to 2 C, and to 2 Ir of the surface; its own record has a doubt; its sort is unchecked against measurements", "r²SCAN": 284.09, "RPBE": 284.12, "PBEsol": 284.31}, {"member": "bare Mo(110)", "note": "1s of C in C5H4, bonded to 2 C, and to 2 Mo of the surface; its sort is unchecked against measurements", "r²SCAN": 283.87, "RPBE": 283.91, "PBEsol": 284.08}, {"member": "bare Rh(111)", "note": "1s of C in C5H4, bonded to 2 C, and to 3 Rh of the surface; its sort is unchecked against measurements", "r²SCAN": 283.78, "RPBE": 283.83, "PBEsol": 284.01}, {"member": "bare Ru(0001)", "note": "1s of C in C5H4, bonded to 2 C, and to 3 Ru of the surface; its sort is unchecked against measurements", "r²SCAN": 283.73, "RPBE": 283.79, "PBEsol": 283.98}, {"member": "bare W(110)", "note": "1s of C in C5H4, bonded to 2 C, and to 2 W of the surface; its sort is unchecked against measurements", "r²SCAN": 284.03, "RPBE": 284.06, "PBEsol": 284.23}], "agreement": {"margin": 0.1, "all methods": {"on_each_member's_sign": {"agree": 6, "disagree": 0}, "on_each_pair's_order": {"agree": 11, "disagree": 0, "too_close_to_tell": 4}}, "RPBE against r²SCAN": {"on_each_member's_sign": {"agree": 6, "disagree": 0}, "on_each_pair's_order": {"agree": 12, "disagree": 0, "too_close_to_tell": 3}, "mean_difference": 0.05, "mean_absolute_difference_as_percent_of_the_mean_size": 0.0, "mean_absolute_difference_in_changes_between_members_as_percent_of_their_mean_size": 6.6}, "PBEsol against r²SCAN": {"on_each_member's_sign": {"agree": 6, "disagree": 0}, "on_each_pair's_order": {"agree": 11, "disagree": 0, "too_close_to_tell": 4}, "mean_difference": 0.228, "mean_absolute_difference_as_percent_of_the_mean_size": 0.1, "mean_absolute_difference_in_changes_between_members_as_percent_of_their_mean_size": 7.1}}}, {"quantity": "shift from the substrate's own line, of a surface atom that the species has changed, in eV", "methods_and_checks": ["Plane-wave PAW DFT in VASP 6.6.1, as the difference of total energies with and without a core hole, corrected on a surface for the hole's periodic images. Each functional takes the same structure, which r²SCAN+rVV10 in our DFT code relaxed, mostly from a learned potential's proposal. Each element's binding energies are tied to one measured line, so the functionals' agreement on their size shows little, and it's their changes between members that test them. The runs have a frozen core, and on our test molecules r²SCAN's 2p shifts of Al, Si, P and S were on average 6 to 7% larger than all-electron PySCF's, by up to 0.6 eV, and some metals' were off by as large a share or more. A small shift whose initial- and final-state parts nearly cancel can be off by a larger one. A member with unlike atoms of an element gives the sort that its note names. Unless the quantity names an element, that atom can be of another element from one member to the next, as the one that binds comes first. Outside metals each face has its own zero, its vacuum level, so a change of binding energy between faces includes that of their potentials, and spectra wouldn't show it as it stands. Members can differ in their site and coverage, and their own records have the known errors."], "members": [{"member": "bare Cu(111)", "note": "2p3/2 of surface Cu bonded to H and 9 Cu, and to C of the species; its sort is unchecked against measurements", "r²SCAN": -0.23, "RPBE": -0.21, "PBEsol": -0.18}, {"member": "bare Ir(111)", "note": "4f7/2 of surface Ir bonded to H and 9 Ir, and to C of the species; its own record has a doubt; its sort is unchecked against measurements", "r²SCAN": -0.21, "RPBE": -0.22, "PBEsol": -0.23}, {"member": "bare Mo(110)", "note": "3d5/2 of surface Mo bonded to H and 10 Mo, and to C of the species; its sort is unchecked against measurements", "r²SCAN": -0.3, "RPBE": -0.3, "PBEsol": -0.3}, {"member": "bare Rh(111)", "note": "3d5/2 of surface Rh bonded to H and 9 Rh, and to C of the species; its sort is unchecked against measurements", "r²SCAN": 0.04, "RPBE": -0.01, "PBEsol": -0.05}, {"member": "bare Ru(0001)", "note": "3d5/2 of surface Ru bonded to 9 Ru, and to 2 C of the species; its sort is unchecked against measurements", "r²SCAN": -0.21, "RPBE": -0.19, "PBEsol": -0.19}, {"member": "bare W(110)", "note": "4f7/2 of surface W bonded to H and 10 W, and to C of the species; its sort is unchecked against measurements", "r²SCAN": -0.23, "RPBE": -0.22, "PBEsol": -0.21}], "agreement": {"margin": 0.1, "all methods": {"on_each_member's_sign": {"agree": 5, "disagree": 0, "too_close_to_tell": 1}, "on_each_pair's_order": {"agree": 5, "disagree": 0, "too_close_to_tell": 10}}, "RPBE against r²SCAN": {"on_each_member's_sign": {"agree": 5, "disagree": 0, "too_close_to_tell": 1}, "on_each_pair's_order": {"agree": 5, "disagree": 0, "too_close_to_tell": 10}, "mean_difference": -0.00167, "mean_absolute_difference_as_percent_of_the_mean_size": 9.0, "mean_absolute_difference_in_changes_between_members_as_percent_of_their_mean_size": 25.3}, "PBEsol against r²SCAN": {"on_each_member's_sign": {"agree": 5, "disagree": 0, "too_close_to_tell": 1}, "on_each_pair's_order": {"agree": 5, "disagree": 0, "too_close_to_tell": 10}, "mean_difference": -0.00333, "mean_absolute_difference_as_percent_of_the_mean_size": 16.4, "mean_absolute_difference_in_changes_between_members_as_percent_of_their_mean_size": 47.2}}}]}